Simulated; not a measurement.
{"formula": "Ca12Cu6Al", "space_group": "Im-3", "property": "electric field gradients and quadrupole couplings", "method": {"name": "r²SCAN", "program": "dft", "known_error": "In our tests on 74 crystals, 83 quadrupole couplings of various elements lay typically 10% from the measured ones, and within 25% four times in five, though small ones can be far off."}, "notes": ["The gradients are for atoms at rest. Vzz is the tensor's principal value of largest size. A coupling is the size of eQVzz/h, for the isotope's tabulated quadrupole moment Q (Stone, IAEA, INDC(NDS)-0833, 2021)."], "caution": "Some of these results are doubtful; see the notes after them.", "values": {"sites": {"Ca": {"Vzz_1e21_V_per_m2": 1.49, "asymmetry": 0.39, "isotope": "43Ca", "quadrupole_coupling_size_MHz": 1.47, "highest_NQR_line_MHz": 0.309}, "Cu": {"Vzz_1e21_V_per_m2": 3.24, "asymmetry": 0.03, "Vzz_axis": "along ⟨100⟩", "isotope": "63Cu", "quadrupole_coupling_size_MHz": 17.2, "highest_NQR_line_MHz": 8.62}, "Al": {"Vzz_1e21_V_per_m2": 0.0}}}, "structure": {"cell": {"a": 10.244}, "sites": [["Ca", "24g", 0, 0.1827, 0.2975], ["Cu", "12e", 0.1158, 0, 0.5], ["Al", "2a", 0, 0, 0]], "relaxed_in": "r²SCAN", "starting_structure": "a calculated one from the Alexandria database"}, "ground_state": {"method": "r²SCAN", "program": "dft", "energy_above_hull_meV_per_atom": 51, "magnetic_order": "none"}, "notes_on_the_results": {"notes": ["Among the atoms of Cu, Vzz lies along 3 different directions.", "By Löwdin's projections, Cu's d orbitals hold 9.79 electrons, and dxy + dx²−y² − (dxz + dyz)/2 − dz² is 0.00, with z along the axis of Vzz. These counts move charge from anions to cations, so they compare only between sites with like neighbours, and to about 0.03 electron. A positive imbalance makes Vzz more positive, but uneven p orbitals, which aren't counted, often outweigh it.", "At Ca, a coarser mesh of k-points may change the gradient by up to a quarter, or by 0.04 × 10²¹ V/m² where it is small."]}, "run_times": {"this_property": ["r²SCAN single point with electric field gradients, 2 runs (19 atoms): 8 s (6×6×6 k-mesh) and 13 s (7×7×7 k-mesh) on 16 vCPUs (Intel Xeon).", "r²SCAN single point (19 atoms, 6×6×6 k-mesh): 26 s on 16 vCPUs (Intel Xeon).", "Together these used 13 vCPU-minutes."]}}